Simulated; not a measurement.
{"formula": "VMnGa", "space_group": "P6_3/mmc", "property": "electric field gradients and quadrupole couplings", "method": {"name": "r²SCAN", "program": "dft", "known_error": "In our tests on 74 crystals, none a known magnet or with a U, 83 quadrupole couplings lay typically 10% from the measured ones, but small ones can be far off, and in four salts with nearly degenerate d orbitals Fe's Mössbauer splittings were mostly 1.6 to 3 times too large."}, "notes": ["The gradients are for atoms at rest. Vzz is the tensor's principal value of largest size. A coupling is the size of eQVzz/h, for the isotope's tabulated quadrupole moment Q (Stone, IAEA, INDC(NDS)-0833, 2021).", "The gradients are those of the magnetic state, whose order, uneven filling of the orbitals or slight distortion can give a site a gradient or an asymmetry that the structure's symmetry forbids. Where it makes a site's atoms differ, the largest is given. An NQR line leaves out the hyperfine field of that order, which would split it.", "The remaining notes are on the crystal's structure and ground state.", "r²SCAN can give a metal moments that are too large, or that the real one lacks, and can choose the wrong order.", "r²SCAN's large moments on V or Mn made several metals' volumes over 5% too large in our tests."], "caution": "Some of these results are doubtful; see the notes after them.", "structure": {"cell": {"a": 4.301, "c": 5.33}, "sites": [["V", "2a", 0, 0, 0], ["Mn", "2c", "1/3", "2/3", 0.25], ["Ga", "2d", "1/3", "2/3", 0.75]], "relaxed_in": "r²SCAN", "starting_structure": "a guess, made by putting other elements into a known structure and scaling its cell"}, "values": {"sites": {"V": {"Vzz_1e21_V_per_m2": -1.63, "asymmetry": 0.0, "isotope": "51V", "quadrupole_coupling_size_MHz": 2.05, "highest_NQR_line_MHz": 0.439}, "Mn": {"Vzz_1e21_V_per_m2": 3.41, "asymmetry": 0.0, "isotope": "55Mn", "quadrupole_coupling_size_MHz": 27.2, "highest_NQR_line_MHz": 8.16}, "Ga": {"Vzz_1e21_V_per_m2": 5.68, "asymmetry": 0.0, "Vzz_axis": "along c (towards a neighbouring Mn)", "isotope": "69Ga", "quadrupole_coupling_size_MHz": 23.5, "highest_NQR_line_MHz": 11.7}}}, "ground_state": {"method": "r²SCAN", "program": "dft", "energy_above_hull_meV_per_atom": 18, "magnetic_order": "ferrimagnetic"}, "notes_on_the_results": {"notes": ["By Löwdin's projections, Ga's p orbital along the axis of Vzz holds 0.91 electrons, and the two across it 1.03 each on average. These counts move charge from anions to cations, so they compare only between sites with like neighbours, and to about 0.03 electron. In our tests an imbalance of under 0.2 electron followed the gradient poorly.", "At V and Mn, a coarser mesh of k-points may change the gradient by up to a quarter, or by 0.04 × 10²¹ V/m² where it is small."]}, "run_times": {"this_property": ["r²SCAN single point with electric field gradients (6 atoms, 5,776 k-points, spin-polarised): 32 s on 16 vCPUs (AMD EPYC).", "r²SCAN single point with electric field gradients (6 atoms, 2,700 k-points, spin-polarised): 2.4 min on 4 vCPUs (Intel Xeon).", "r²SCAN single point (6 atoms, 1,440 k-points, spin-polarised): 87 s on 4 vCPUs (Intel Xeon).", "Together these used 24 vCPU-minutes."]}}